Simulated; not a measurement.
{"formula": "AgIn2", "space_group": "I4/mcm", "property": "electron–phonon coupling and superconductivity", "method": {"name": "Harmonic phonons and their coupling to the electrons by linear response in r²SCAN, without spin–orbit coupling, and then the isotropic Eliashberg equations, with an assumed μ* of 0.13, the conventional value (arXiv:cond-mat/9604124), which we take at the phonons' root mean square energy", "program": "dft", "known_error": "In our tests on 39 superconductors it gave 0.3 to 5.5 times the measured transition temperature, and typically 1.3 times, on 20 its λ was typically 1.5 times the value inferred from experiment, and a few metals that hardly superconduct, or don't, got transitions of up to 12 K."}, "notes": ["The mesh of phonons stands for a supercell 11 Å wide. The electrons' smearing of 0.4 eV, with which the phonons were calculated, can hide a weak charge-density wave. For the sums over the Fermi surface, the phonons and their coupling were interpolated onto a much denser mesh.", "Our own script gets the gap at 0 K, which is Δ and not 2Δ, from the isotropic transition by Mitrović's fit, the coherence length from that gap, and the penetration depth from λ and the plasma energy, as means over directions for a crystal without defects.", "The remaining notes are on the crystal's structure and ground state.", "A real form can lie above another if it is made at high pressure or temperature. DFT can also misrank two forms, as r²SCAN puts rutile above anatase, and hcp Co above bcc."], "values": {"electron_phonon_coupling_lambda": 0.8, "lambda_by_the_element_that_moves": {"Ag": 0.22, "In": 0.58}, "three_lowest_branches_share_of_lambda_percent": 32, "most_strongly_coupled_share_of_the_zone_that_gives_half_of_lambda_percent": 45, "superconducting_temperature_K": 2.8, "superconducting_temperature_at_other_mu_star_K": {"0.10": 3.6, "0.16": 2.1}, "superconducting_temperature_anisotropic_K": 2.9, "superconducting_temperature_by_mcmillans_formula_K": 3.0, "superconducting_temperature_by_allen_and_dynes_formula_K": 3.1, "superconducting_gap_meV": 0.45, "gap_spread_percent": 35, "london_penetration_depth_nm": 32, "coherence_length_nm": 330, "sommerfeld_coefficient_with_phonon_enhancement_mJ_per_K2_per_mol_of_formula_units": 4.7, "states_of_both_spins_at_fermi_level_per_eV_per_atom": 0.37, "plasma_energy_eV": 8.2, "root_mean_square_fermi_speed_1e6_m_per_s": 1.25, "coupling_weighted_logarithmic_mean_phonon_energy_meV": 6.9, "coupling_weighted_root_mean_square_phonon_energy_meV": 8.6, "lambda_times_mean_square_phonon_energy_meV2": 59, "phonon_energy_below_which_half_of_lambda_lies_meV": 6.4, "highest_phonon_energy_meV": 21}, "measured": ["Measured: superconducting temperature 2.4 K (C16, approximate value).", "Measured: superconducting temperature 2.4 K."], "structure": {"cell": {"a": 6.895, "c": 5.658}, "sites": [["Ag", "4a", 0, 0, 0.25], ["In", "8h", 0.1548, 0.6548, 0]], "relaxed_in": "r²SCAN", "starting_structure": "a measured one from the Crystallography Open Database"}, "ground_state": {"method": "r²SCAN", "program": "dft", "energy_above_hull_meV_per_atom": 19, "magnetic_order": "none"}, "notes_on_the_results": {"notes": ["The anisotropic transition temperature is from equations that let the gap vary over the Fermi surface, and follow the density of states away from the Fermi level. At a quarter of that temperature, the middle 90% of the states at the Fermi level have gaps of 0.39 to 0.55 meV, a spread of 35% of their mean.", "With an eighth of the points on the mesh for the Fermi surface, λ comes out within 1%, and the transition within 0.1 K. The full mesh's density of states is within 3% of the converged one. The phonons' own mesh wasn't refined.", "The remaining notes are on the crystal's structure and ground state.", "The crystal lies 19 meV per atom above another structure of this formula, one built by analogy with a form of AuIn₂, in space group Fm-3m."]}, "run_times": {"this_property": ["r²SCAN single point, 2 runs (6 atoms): 4 s (4×4×4 k-mesh) and 8 s (9×9×9 k-mesh) on 4 vCPUs (AMD EPYC).", "r²SCAN relaxation (6 atoms, 7×7×7 k-mesh, 5 steps): 10 s on 4 vCPUs (AMD EPYC).", "r²SCAN relaxation (6 atoms, 9×9×9 k-mesh, 4 steps): 7 s on 16 vCPUs (Intel Xeon).", "r²SCAN DFPT electron–phonon coupling with its ground state, Boltzmann resistivity and Eliashberg equations (6 atoms, 6×6×6 k-mesh, 2×2×2 q-mesh, 16×16×16 fine k- and q-mesh): 20 min on 16 vCPUs (Intel Xeon).", "Together these used 5.3 vCPU-hours."]}}